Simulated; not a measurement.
{"formula": "Rb2Pt3S4", "space_group": "Fmmm", "property": "infrared spectrum", "method": {"name": "r²SCAN+rVV10, from the harmonic vibrations at Γ and the Born charges, with the response to a field in r²SCAN", "program": "dft", "known_error": "In our tests of r²SCAN on 200 measured infrared and Raman lines of 41 crystals, half of the frequencies were within 1.6% and nine in ten within 7%, soft ones worst, but no intensity was compared with a measurement."}, "notes": ["Only a few kinds of bond are examined in naming a mode's motion, so it may also stretch others.", "The lines are at their harmonic, transverse frequencies. Stability away from Γ wasn't calculated. Intensities are areas, averaged over directions and for a mole of the formula as it's written. A relative one has the largest as 100, and is null where symmetry forbids the line. Brackets give the direction of the field that is absorbed. Only the main shares of the kinetic energy are given.", "The values leave out spin–orbit coupling.", "The remaining notes are on the crystal's structure and ground state.", "The gap in r²SCAN+rVV10 is typically 20 to 30% too narrow, by our tests."], "caution": "Some of these results are doubtful; see the notes after them.", "structure": {"cell": {"a": 6.344, "b": 10.894, "c": 12.715}, "sites": [["Rb", "8i", 0, 0, 0.3479], ["Pt", "4a", 0, 0, 0], ["Pt", "8e", 0.25, 0.25, 0], ["S", "16m", 0, 0.1671, 0.1172]], "relaxed_in": "r²SCAN+rVV10", "starting_structure": "a measured one from the Crystallography Open Database"}, "values": {"infrared_active_lines": 13, "strongest_line_cm-1": 283, "its_intensity_km_per_mol": 143, "total_intensity_km_per_mol": 546, "highest_polar_longitudinal_frequency_cm-1": 316, "lines": [{"frequency_cm-1": 58, "symmetry": "B3g", "relative_intensity": null, "raman_active": true, "kinetic_energy": "Rb 100%"}, {"frequency_cm-1": 62, "symmetry": "B3u (∥ a)", "relative_intensity": 33, "raman_active": false, "kinetic_energy": "Rb 78%, Pt 18%"}, {"frequency_cm-1": 65, "symmetry": "B3u (∥ a)", "relative_intensity": 1, "raman_active": false, "kinetic_energy": "Pt 98%"}, {"frequency_cm-1": 68, "symmetry": "B1u (∥ c)", "relative_intensity": 30, "raman_active": false, "kinetic_energy": "Rb 78%, Pt 19%"}, {"frequency_cm-1": 70, "symmetry": "B2g", "relative_intensity": null, "raman_active": true, "kinetic_energy": "Rb 100%"}, {"frequency_cm-1": 71, "symmetry": "B2u (∥ b)", "relative_intensity": 42, "raman_active": false, "kinetic_energy": "Rb 80%, Pt 16%"}, {"frequency_cm-1": 86, "symmetry": "Ag", "relative_intensity": null, "raman_active": true, "kinetic_energy": "Rb 100%"}, {"frequency_cm-1": 104, "symmetry": "B1u (∥ c)", "relative_intensity": 0, "raman_active": false, "kinetic_energy": "Pt 83%"}, {"frequency_cm-1": 106, "symmetry": "Au", "relative_intensity": null, "raman_active": false, "kinetic_energy": "Pt 87%"}, {"frequency_cm-1": 120, "symmetry": "B3u (∥ a)", "relative_intensity": 0, "raman_active": false, "kinetic_energy": "Pt 89%"}, {"frequency_cm-1": 120, "symmetry": "B2u (∥ b)", "relative_intensity": 0, "raman_active": false, "kinetic_energy": "Pt 89%"}, {"frequency_cm-1": 176, "symmetry": "B2u (∥ b)", "relative_intensity": 0, "raman_active": false, "kinetic_energy": "Pt 85%"}, {"frequency_cm-1": 258, "symmetry": "B1u (∥ c)", "relative_intensity": 38, "raman_active": false, "kinetic_energy": "S 83%, Pt 17%", "motion": "stretches Pt–S"}, {"frequency_cm-1": 258, "symmetry": "Au", "relative_intensity": null, "raman_active": false, "kinetic_energy": "S 87%", "motion": "stretches Pt–S"}, {"frequency_cm-1": 262, "symmetry": "B1u (∥ c)", "relative_intensity": 46, "raman_active": false, "kinetic_energy": "S 85%", "motion": "stretches Pt–S"}, {"frequency_cm-1": 265, "symmetry": "B2g", "relative_intensity": null, "raman_active": true, "kinetic_energy": "S 100%", "motion": "stretches Pt–S"}, {"frequency_cm-1": 271, "symmetry": "B3g", "relative_intensity": null, "raman_active": true, "kinetic_energy": "S 100%", "motion": "stretches Pt–S"}, {"frequency_cm-1": 283, "symmetry": "B2u (∥ b)", "relative_intensity": 100, "raman_active": false, "kinetic_energy": "S 72%, Pt 28%", "motion": "stretches Pt–S"}, {"frequency_cm-1": 283, "symmetry": "B3u (∥ a)", "relative_intensity": 87, "raman_active": false, "kinetic_energy": "S 71%, Pt 29%", "motion": "stretches Pt–S"}, {"frequency_cm-1": 297, "symmetry": "B1g", "relative_intensity": null, "raman_active": true, "kinetic_energy": "S 100%", "motion": "stretches Pt–S"}, {"frequency_cm-1": 304, "symmetry": "Ag", "relative_intensity": null, "raman_active": true, "kinetic_energy": "S 100%", "motion": "stretches Pt–S"}, {"frequency_cm-1": 316, "symmetry": "B2u (∥ b)", "relative_intensity": 3, "raman_active": false, "kinetic_energy": "S 85%", "motion": "stretches Pt–S"}, {"frequency_cm-1": 323, "symmetry": "B3g", "relative_intensity": null, "raman_active": true, "kinetic_energy": "S 100%", "motion": "stretches Pt–S"}, {"frequency_cm-1": 392, "symmetry": "Ag", "relative_intensity": null, "raman_active": true, "kinetic_energy": "S 100%", "motion": "stretches Pt–S"}]}, "ground_state": {"method": "r²SCAN+rVV10", "program": "dft", "energy_above_hull_meV_per_atom": 16, "magnetic_order": "none"}, "notes_on_the_results": {"notes": ["By symmetry, the optical modes are 3Ag + B1g + 2B2g + 3B3g, seen in Raman spectra alone; 4B1u + 5B2u + 4B3u, seen in infrared spectra alone; and 2Au, seen in neither.", "The second strongest line, at 283 cm⁻¹, is 87% as strong as the strongest, so a small error could make them change places.", "The Born charges, as means over directions and each element's atoms, are 1.40 for Rb, 0.40 for Pt and −1.00 for S. A line's dipole needn't follow from the mean Born charges, since their principal values run from −0.76 to 1.50 for Pt."]}, "run_times": {"this_property": ["r²SCAN+rVV10 finite-difference Γ-point phonons with their ground state (9 atoms, 105 k-points): 42 s on 16 vCPUs (Intel Xeon).", "r²SCAN DFPT permittivity and Born charges with their ground state (9 atoms, 105 k-points, further k-points of its own for the field's response): 19 s on 16 vCPUs (AMD EPYC).", "Together these used 16 vCPU-minutes."]}}